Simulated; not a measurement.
{"subject": "Diffusion of Se along the Σ5 (210)[001] symmetric tilt boundary of Cu (fcc)", "series": ["Solutes and the host's own atoms diffusing along the Σ5 (210)[001] symmetric tilt boundary of Cu (fcc), in which the moving element changes", "Diffusion of Se along grain boundaries of Cu (fcc), in which the boundary changes", "Diffusion of Se along the Σ5 (210)[001] symmetric tilt boundary of metals, in which the host changes"], "method": "Plane-wave PAW r²SCAN, at a cutoff of 450 eV, with no spin–orbit coupling, zero-point energy, tunnelling or entropy. The periodic cell has 180 sites and one defect, 8.8 Å from its images. Its size is fixed, as are the atoms at its second boundary, 12.3 Å away. The perfect crystal's cell has 108 sites, and meshes that are about as dense. A learned potential proposed the defect's forms and the hops between them, some of several atoms at once, within about 4.5 Å of the boundary. An optimiser of ours then relaxed on r²SCAN's forces the forms that might be lowest, and the forms and saddles of the lowest routes, aiming at 0.03 eV/Å, on 4 k-points and with a Gaussian smearing of 0.25 eV. Those runs had no spin. It passed by those of the host's hops that the potential, corrected by the case's DFT results, put about 0.3 eV or more under their route's top. Hops in which atoms pass from site to site in a ring round the cell were left out. Each relaxed hop was traced from end to end, in steps that move no atom by more than about 1 Å, so a short one may have no points but its ends and its top. No frequencies were calculated. Each energy is a single point on 27 k-points, with a search for lower electronic states, extrapolated from a smearing of 0.15 eV. There the program solves a few k-points and interpolates to the rest, and the search's trials take a coarser mesh. The other methods are such single points on r²SCAN's deciding structures, on 27 k-points, scaled to their own volume of Cu: PBEsol (360 eV, lengths × 0.9964) and RPBE (360 eV, lengths × 1.0269). Lengths, charges and moments are r²SCAN's. A route is a chain of hops that carries Se on without end, at least partly along the named direction, and its migration barrier is its highest point over that defect's lowest form. A guest and its vacancy or extra atom travel together, within about half the cell's width, so routes on which they part are left out. Each activation energy counts from the lowest state in its own cell, so where the boundary binds the mover it can have a higher one than the crystal and still carry more. An activation energy adds the cost of forming that defect from the lowest state of Se in the same cell, with the host's atoms taken from or given to the perfect crystal.", "known_errors": "In random cases without a gap, a second search, twice as hard and on another potential, changed the easiest direction's value by 0.03 eV on average (2% of the mean value), and by over 0.1 eV in 4 of 32, and the other direction's by 0.02 eV on average (1% of the mean value), and by over 0.1 eV in 3 of 32. In tests, mostly of metals' grain boundaries, a new search in a cell of about twice the area changed the easiest direction's value by 0.15 eV on average (8% of the mean value), and by over 0.1 eV in 7 of 12, and the other direction's by 0.13 eV on average (6% of the mean value), and by over 0.1 eV in 3 of 11. One ordered boundary or interface at 0 K isn't a real one, which is more disordered and has many routes.", "lab_check": "This sort missed its lab check, of activation energies in metals. Differences between guests in one metal were off by 0.41 eV, or 148% of their measured size. Differences between metals' self-diffusion were off by 0.50 eV, or 54% of their measured size. Most guests' measurements are of the triple product, which includes segregation, and were compared with the route's top over the guest in the perfect crystal. The median of three of our higher-energy boundaries stood for a polycrystal. Each was taken in its easiest direction, though a real polycrystal needs the harder ones too.", "clean_boundary": {"method": "r²SCAN", "crystal": "fcc", "sigma": 5, "disorientation_deg": 36.87, "energy_J_m2": 0.999, "excess_volume_A": 0.35, "work_of_separation_J_m2": 2.86, "roomiest_hole_radius_A": 2.02, "roomiest_hole_radius_in_the_bulk_A": 1.79, "repeat_in_coincidence_cells": 1, "found_by": "A search of 1,082 trials on interatomic potentials, ranked by the learned PET-MAD, varied the grains' slide, the boundary's number of atoms and its repeat, at the crystal's composition. r²SCAN relaxed the lowest candidates, and this is the lowest of those that ended soundly, or the simplest that ties with it."}, "doubts": ["Some of these results are doubtful; see the notes after them."], "in_the_perfect_crystal": [{"defect": "Se on a site", "searched": {"PET-MAD": {"starts": 5, "forms": 1}, "r²SCAN": {"forms": 1}}, "forms": [{"form": "A", "Se": {"neighbours_A": {"Cu": [2.59, 2.59, 2.59, 2.59, 2.59, 2.59, 2.59, 2.59, 2.59, 2.6, 2.6, 2.6]}, "next_atom_beyond_those_A": 3.6, "Voronoi_volume_A3": 12.3, "from_the_nearest_Cu_site_A": 0.0, "Bader_charge_e": -0.54}, "over_the_lowest_form_eV": {"r²SCAN": 0.0}}], "lowest_form_over_the_lowest_state_of_Se_here_eV": {"r²SCAN": 0.0, "PBEsol": 0.0, "RPBE": 0.0}}, {"defect": "Se in place of Cu, with one Cu vacancy", "searched": {"PET-MAD": {"starts": 20, "forms": 5, "paths": 9}, "r²SCAN": {"forms": 1, "paths": 2, "further_tops_looked_at": 1}}, "forms": [{"form": "A", "Se": {"neighbours_A": {"Cu": [2.5, 2.5, 2.51, 2.51, 2.58, 2.6, 2.68, 2.68, 2.69, 2.69, 2.73]}, "next_atom_beyond_those_A": 3.45, "Voronoi_volume_A3": 13.5, "from_the_nearest_Cu_site_A": 0.19, "Bader_charge_e": -0.53}, "emptiest_Cu_site_before_it_was_emptied": {"neighbours_A": {"Cu": [2.53, 2.53, 2.53, 2.53, 2.53, 2.53, 2.53, 2.53, 2.53, 2.53, 2.53, 2.53]}, "next_atom_beyond_those_A": 3.58, "Voronoi_volume_A3": 11.4}, "nearest_atom_to_that_site_now_A": 2.33, "Se_to_that_A": 2.33, "over_the_lowest_form_eV": {"r²SCAN": 0.0}}], "lowest_form_over_the_lowest_state_of_Se_here_eV": {"r²SCAN": 0.7, "PBEsol": 0.83, "RPBE": 0.62}, "main_hops": [{"hop": 1, "between_forms": ["A", "A"], "atoms_that_move_A": [["Se", 2.14]], "Se_at_the_top": {"neighbours_A": {"Cu": [2.36, 2.36, 2.36, 2.36, 2.79, 2.79, 2.8, 2.81]}, "next_atom_beyond_those_A": 3.35, "Voronoi_volume_A3": 15.1, "Bader_charge_e": -0.49}, "top_over_its_two_ends_eV": {"r²SCAN": [0.35, 0.35]}, "top_over_the_lowest_form_eV": {"r²SCAN": 0.35}}, {"hop": 2, "between_forms": ["A", "A"], "atoms_that_move_A": [["Cu", 2.59]], "Cu_at_the_top": {"neighbours_A": {"Cu": [2.29, 2.36, 2.37, 2.65, 2.65, 2.87, 2.88], "Se": [2.34]}, "next_atom_beyond_those_A": 3.24, "Voronoi_volume_A3": 14.6, "Bader_charge_e": 0.15}, "top_over_its_two_ends_eV": {"r²SCAN": [0.88, 0.88]}, "top_over_the_lowest_form_eV": {"r²SCAN": 0.88}}], "lowest_route_in_any_direction": {"hops_in_a_repeat": 4, "repeat_A": 2.53, "highest_hop": 2, "migration_barrier_eV": {"r²SCAN": 0.88, "PBEsol": 0.9, "RPBE": 0.76}}}, {"defect": "Se as an interstitial, or on a site beside an interstitial Cu atom", "not_calculated": "The learned potential put this defect's forms, and any routes that it found, over 1 eV above another's."}], "at_the_boundary": [{"defect": "Se on a site", "searched": {"PET-MAD": {"starts": 22, "forms": 7}, "r²SCAN": {"forms": 2}}, "forms": [{"form": "A", "Se": {"height_A": 1.12, "neighbours_A": {"Cu": [2.29, 2.47, 2.48, 2.49, 2.51, 2.51, 2.51, 2.78, 2.79, 2.87]}, "next_atom_beyond_those_A": 3.48, "Voronoi_volume_A3": 12.9, "from_the_nearest_Cu_site_A": 0.04, "Bader_charge_e": -0.58}, "over_the_lowest_form_eV": {"r²SCAN": 0.0}}], "lowest_form_over_the_lowest_state_of_Se_here_eV": {"r²SCAN": 0.0, "PBEsol": 0.0, "RPBE": 0.0}}, {"defect": "Se in place of Cu, with one Cu vacancy", "searched": {"PET-MAD": {"starts": 219, "forms": 190, "paths": 351}, "r²SCAN": {"forms": 21, "paths": 17, "further_tops_looked_at": 13}}, "forms": [{"form": "A", "Se": {"height_A": 0.68, "neighbours_A": {"Cu": [2.56, 2.57, 2.62, 2.63, 2.63, 2.69, 2.69, 2.74, 2.74]}, "next_atom_beyond_those_A": 3.28, "Voronoi_volume_A3": 15.8, "from_the_nearest_Cu_site_A": 0.45, "Bader_charge_e": -0.55}, "emptiest_Cu_site_before_it_was_emptied": {"height_A": 1.13, "neighbours_A": {"Cu": [2.27, 2.4, 2.44, 2.44, 2.45, 2.45, 2.47, 2.62, 2.62, 2.7]}, "next_atom_beyond_those_A": 3.44, "Voronoi_volume_A3": 11.8}, "nearest_atom_to_that_site_now_A": 1.82, "Se_to_that_A": 1.82, "over_the_lowest_form_eV": {"r²SCAN": 0.0}}, {"form": "B", "Se": {"height_A": 1.18, "neighbours_A": {"Cu": [2.42, 2.42, 2.5, 2.5, 2.62, 2.62, 2.8, 2.88, 3.02]}, "next_atom_beyond_those_A": 3.18, "Voronoi_volume_A3": 14.5, "from_the_nearest_Cu_site_A": 0.64, "Bader_charge_e": -0.53}, "emptiest_Cu_site_before_it_was_emptied": {"height_A": 1.13, "neighbours_A": {"Cu": [2.27, 2.4, 2.44, 2.44, 2.45, 2.45, 2.47, 2.62, 2.62, 2.7]}, "next_atom_beyond_those_A": 3.44, "Voronoi_volume_A3": 11.8}, "nearest_atom_to_that_site_now_A": 1.84, "Se_to_that_A": 2.0, "over_the_lowest_form_eV": {"r²SCAN": 0.31}}, {"form": "C", "Se": {"height_A": 1.11, "neighbours_A": {"Cu": [2.39, 2.46, 2.49, 2.51, 2.57, 2.62, 2.74, 2.98, 2.99, 3.0]}, "next_atom_beyond_those_A": 3.41, "Voronoi_volume_A3": 14.6, "from_the_nearest_Cu_site_A": 1.26, "Bader_charge_e": -0.52}, "emptiest_Cu_site_before_it_was_emptied": {"height_A": 1.13, "neighbours_A": {"Cu": [2.27, 2.4, 2.44, 2.44, 2.45, 2.45, 2.47, 2.62, 2.62, 2.7]}, "next_atom_beyond_those_A": 3.44, "Voronoi_volume_A3": 11.8}, "nearest_atom_to_that_site_now_A": 1.28, "Se_to_that_A": 1.28, "host_atoms_well_off_their_sites": 1, "over_the_lowest_form_eV": {"r²SCAN": 0.33}}, {"form": "D", "Se": {"height_A": 2.02, "neighbours_A": {"Cu": [2.44, 2.47, 2.51, 2.52, 2.64, 2.67, 2.72, 2.78, 3.02]}, "next_atom_beyond_those_A": 3.2, "Voronoi_volume_A3": 14.8, "from_the_nearest_Cu_site_A": 0.98, "Bader_charge_e": -0.55}, "emptiest_Cu_site_before_it_was_emptied": {"height_A": 1.13, "neighbours_A": {"Cu": [2.27, 2.4, 2.44, 2.44, 2.45, 2.45, 2.47, 2.62, 2.62, 2.7]}, "next_atom_beyond_those_A": 3.44, "Voronoi_volume_A3": 11.8}, "nearest_atom_to_that_site_now_A": 1.74, "Se_to_that_A": 1.74, "host_atoms_well_off_their_sites": 2, "over_the_lowest_form_eV": {"r²SCAN": 0.6}}, {"form": "E", "Se": {"height_A": 2.1, "neighbours_A": {"Cu": [2.42, 2.44, 2.45, 2.45, 2.52, 2.58, 2.68, 2.74, 2.96, 2.99]}, "next_atom_beyond_those_A": 3.29, "Voronoi_volume_A3": 13.7, "from_the_nearest_Cu_site_A": 1.06, "Bader_charge_e": -0.56}, "emptiest_Cu_site_before_it_was_emptied": {"height_A": 1.67, "neighbours_A": {"Cu": [2.45, 2.45, 2.47, 2.53, 2.53, 2.59, 2.6, 2.6, 2.6, 2.61, 2.61]}, "next_atom_beyond_those_A": 3.34, "Voronoi_volume_A3": 12.5}, "nearest_atom_to_that_site_now_A": 1.31, "Se_to_that_A": 3.17, "host_atoms_well_off_their_sites": 4, "over_the_lowest_form_eV": {"r²SCAN": 0.75}}, {"form": "F", "Se": {"height_A": 1.51, "neighbours_A": {"Cu": [2.55, 2.56, 2.59, 2.61, 2.62, 2.64, 2.72, 2.76, 2.85, 2.86, 2.9]}, "next_atom_beyond_those_A": 3.22, "Voronoi_volume_A3": 14.4, "from_the_nearest_Cu_site_A": 0.28, "Bader_charge_e": -0.49}, "emptiest_Cu_site_before_it_was_emptied": {"height_A": 1.13, "neighbours_A": {"Cu": [2.27, 2.4, 2.44, 2.44, 2.45, 2.45, 2.47, 2.62, 2.62, 2.7]}, "next_atom_beyond_those_A": 3.44, "Voronoi_volume_A3": 11.8}, "nearest_atom_to_that_site_now_A": 1.24, "Se_to_that_A": 4.55, "host_atoms_well_off_their_sites": 5, "over_the_lowest_form_eV": {"r²SCAN": 0.91}}], "lowest_form_over_the_lowest_state_of_Se_here_eV": {"r²SCAN": 0.19, "PBEsol": 0.23, "RPBE": 0.17}, "main_hops": [{"hop": 1, "between_forms": ["D", "E"], "atoms_that_move_A": [["Cu", 1.73], ["Se", 1.56], ["Cu", 1.21], ["Cu", 1.12], ["Cu", 1.06], ["Cu", 0.91], ["Cu", 0.86]], "Se_at_the_top": {"height_A": 2.52, "neighbours_A": {"Cu": [2.46, 2.46, 2.51, 2.56, 2.58, 2.62, 2.63, 2.64, 2.65, 2.69]}, "next_atom_beyond_those_A": 3.25, "Voronoi_volume_A3": 13.3, "Bader_charge_e": -0.57}, "top_over_its_two_ends_eV": {"r²SCAN": [0.25, 0.1]}, "top_over_the_lowest_form_eV": {"r²SCAN": 0.85}}, {"hop": 2, "between_forms": ["F", "B"], "atoms_that_move_A": [["Cu", 2.18], ["Cu", 1.63], ["Cu", 1.31], ["Cu", 0.89], ["Cu", 0.87], ["Cu", 0.81]], "Cu_at_the_top": {"height_A": 1.2, "neighbours_A": {"Cu": [2.35, 2.35, 2.37, 2.44, 2.47, 2.52, 2.66, 2.68, 2.7, 2.9]}, "next_atom_beyond_those_A": 3.12, "Voronoi_volume_A3": 12.5, "Bader_charge_e": -0.02}, "top_over_its_two_ends_eV": {"r²SCAN": [0.01, 0.62]}, "top_over_the_lowest_form_eV": {"r²SCAN": 0.93}}, {"hop": 3, "between_forms": ["F", "C"], "atoms_that_move_A": [["Cu", 1.63], ["Cu", 1.25], ["Se", 1.21], ["Cu", 1.14], ["Cu", 0.96], ["Cu", 0.89], ["Cu", 0.88]], "Se_at_the_top": {"height_A": 1.53, "neighbours_A": {"Cu": [2.6, 2.62, 2.62, 2.64, 2.65, 2.65, 2.67, 2.69, 2.78, 2.84, 2.89]}, "next_atom_beyond_those_A": 3.26, "Voronoi_volume_A3": 14.5, "Bader_charge_e": -0.49}, "top_over_its_two_ends_eV": {"r²SCAN": [0.01, 0.6]}, "top_over_the_lowest_form_eV": {"r²SCAN": 0.93}}], "lowest_route_along_[001]": {"highest_hop": 1, "migration_barrier_eV": {"r²SCAN": 0.85, "PBEsol": 0.78, "RPBE": 0.69}}, "lowest_route_along_[1-20]": {"hops_in_a_repeat": 7, "repeat_A": {"[001]": 1.79, "[1-20]": 4.0}, "highest_hop": 2, "migration_barrier_eV": {"r²SCAN": 0.93, "PBEsol": 0.79, "RPBE": 0.73}}}, {"defect": "Se as an interstitial, or on a site beside an interstitial Cu atom", "searched": {"PET-MAD": {"starts": 158, "forms": 51, "paths": 571}, "r²SCAN": {"forms": 10, "paths": 5, "further_tops_looked_at": 6}}, "forms": [{"form": "A", "Se": {"height_A": 1.13, "neighbours_A": {"Cu": [2.31, 2.49, 2.49, 2.5, 2.52, 2.53, 2.55, 2.78, 2.85, 2.85]}, "next_atom_beyond_those_A": 3.5, "Voronoi_volume_A3": 13.3, "from_the_nearest_Cu_site_A": 0.05, "Bader_charge_e": -0.58}, "Cu_atom_farthest_off_a_site": {"height_A": 0.01, "neighbours_A": {"Cu": [2.27, 2.28, 2.34, 2.34, 2.35, 2.35, 2.38, 2.57, 2.58, 2.89, 2.91]}, "next_atom_beyond_those_A": 3.53, "Voronoi_volume_A3": 10.6, "from_the_nearest_Cu_site_A": 1.97}, "Se_to_that_A": 3.6, "host_atoms_well_off_their_sites": 1, "over_the_lowest_form_eV": {"r²SCAN": 0.0}}, {"form": "B", "Se": {"height_A": 1.13, "neighbours_A": {"Cu": [2.3, 2.48, 2.49, 2.51, 2.51, 2.51, 2.53, 2.77, 2.79, 2.88]}, "next_atom_beyond_those_A": 3.47, "Voronoi_volume_A3": 13.1, "from_the_nearest_Cu_site_A": 0.09, "Bader_charge_e": -0.57}, "Cu_atom_farthest_off_a_site": {"height_A": 0.03, "neighbours_A": {"Cu": [2.25, 2.26, 2.34, 2.34, 2.35, 2.35, 2.41, 2.52, 2.52]}, "next_atom_beyond_those_A": 2.92, "Voronoi_volume_A3": 10.4, "from_the_nearest_Cu_site_A": 1.91}, "Se_to_that_A": 5.51, "host_atoms_well_off_their_sites": 1, "over_the_lowest_form_eV": {"r²SCAN": 0.06}}, {"form": "C", "Se": {"height_A": 1.1, "neighbours_A": {"Cu": [2.36, 2.4, 2.4, 2.43, 2.45, 2.54, 2.6, 2.62]}, "next_atom_beyond_those_A": 2.94, "Voronoi_volume_A3": 12.8, "from_the_nearest_Cu_site_A": 0.33, "Bader_charge_e": -0.56}, "Cu_atom_farthest_off_a_site": {"height_A": 0.05, "neighbours_A": {"Cu": [2.28, 2.28, 2.36, 2.36, 2.38, 2.42, 2.57, 2.66, 2.83], "Se": [2.4]}, "next_atom_beyond_those_A": 2.97, "Voronoi_volume_A3": 10.9, "from_the_nearest_Cu_site_A": 1.94}, "Se_to_that_A": 2.4, "host_atoms_well_off_their_sites": 1, "over_the_lowest_form_eV": {"r²SCAN": 0.29}}, {"form": "D", "Se": {"height_A": 0.02, "neighbours_A": {"Cu": [2.55, 2.55, 2.64, 2.65, 2.66, 2.66, 2.68, 2.76, 2.81, 2.87, 2.89, 3.0, 3.03]}, "next_atom_beyond_those_A": 3.5, "Voronoi_volume_A3": 14.5, "from_the_nearest_Cu_site_A": 0.13, "Bader_charge_e": -0.48}, "Cu_atom_farthest_off_a_site": {"height_A": 0.0, "neighbours_A": {"Cu": [2.28, 2.28, 2.36, 2.36, 2.38, 2.38, 2.41, 2.56], "Se": [2.64]}, "next_atom_beyond_those_A": 2.96, "Voronoi_volume_A3": 10.9, "from_the_nearest_Cu_site_A": 1.93}, "Se_to_that_A": 2.64, "host_atoms_well_off_their_sites": 1, "over_the_lowest_form_eV": {"r²SCAN": 0.45}}, {"form": "E", "Se": {"height_A": 0.0, "neighbours_A": {"Cu": [2.29, 2.29, 2.39, 2.39, 2.39, 2.39, 2.46, 2.7, 2.71]}, "next_atom_beyond_those_A": 3.02, "Voronoi_volume_A3": 11.3, "from_the_nearest_Cu_site_A": 1.95, "Bader_charge_e": -0.59}, "over_the_lowest_form_eV": {"r²SCAN": 0.5}}], "lowest_form_over_the_lowest_state_of_Se_here_eV": {"r²SCAN": 0.28, "PBEsol": 0.3, "RPBE": 0.26}, "main_hops": [{"hop": 1, "between_forms": ["one that isn't listed", "E"], "atoms_that_move_A": [["Cu", 2.07], ["Se", 1.99]], "Se_at_the_top": {"height_A": 0.19, "neighbours_A": {"Cu": [2.29, 2.35, 2.39, 2.4, 2.47, 2.49, 2.6, 2.66, 2.7]}, "next_atom_beyond_those_A": 3.0, "Voronoi_volume_A3": 12.1, "Bader_charge_e": -0.57}, "top_over_the_lowest_form_eV": {"r²SCAN": 0.76}}, {"hop": 2, "between_forms": ["C", "E"], "atoms_that_move_A": [["Cu", 2.07], ["Se", 2.02]], "Se_at_the_top": {"height_A": 0.2, "neighbours_A": {"Cu": [2.29, 2.35, 2.39, 2.4, 2.47, 2.5, 2.6, 2.65, 2.69]}, "next_atom_beyond_those_A": 2.98, "Voronoi_volume_A3": 12.1, "Bader_charge_e": -0.57}, "top_over_its_two_ends_eV": {"r²SCAN": [0.48, 0.28]}, "top_over_the_lowest_form_eV": {"r²SCAN": 0.78}}, {"hop": 3, "between_forms": ["D", "E"], "atoms_that_move_A": [["Cu", 2.29], ["Se", 2.11]], "Se_at_the_top": {"height_A": 0.01, "neighbours_A": {"Cu": [2.33, 2.33, 2.39, 2.4, 2.41, 2.49, 2.51, 2.72, 2.75]}, "next_atom_beyond_those_A": 3.31, "Voronoi_volume_A3": 12.5, "Bader_charge_e": -0.55}, "top_over_its_two_ends_eV": {"r²SCAN": [0.63, 0.58]}, "top_over_the_lowest_form_eV": {"r²SCAN": 1.08}}, {"hop": 4, "between_forms": ["D", "E"], "atoms_that_move_A": [["Cu", 2.53], ["Se", 2.52]], "Se_at_the_top": {"height_A": 0.0, "neighbours_A": {"Cu": [2.27, 2.27, 2.29, 2.46, 2.46, 2.53, 2.64, 2.64]}, "next_atom_beyond_those_A": 3.2, "Voronoi_volume_A3": 12.5, "Bader_charge_e": -0.55}, "top_over_its_two_ends_eV": {"r²SCAN": [0.64, 0.6]}, "top_over_the_lowest_form_eV": {"r²SCAN": 1.09}}], "lowest_route_along_[001]": {"hops_in_a_repeat": 5, "repeat_A": {"[001]": 3.58, "[1-20]": 0.0}, "highest_hop": 2, "migration_barrier_eV": {"r²SCAN": 0.78, "PBEsol": 0.72, "RPBE": 0.65}}, "lowest_route_along_[1-20]": {"hops_in_a_repeat": 2, "repeat_A": {"[001]": 1.79, "[1-20]": 4.0}, "highest_hop": 4, "migration_barrier_eV": {"r²SCAN": 1.09, "PBEsol": 1.12, "RPBE": 0.92}}}], "result": {"in the perfect crystal": {"carried_in_r²SCAN_by": "Se in place of Cu, with one Cu vacancy", "activation_energy_eV": {"r²SCAN": 1.58, "PBEsol": 1.74, "RPBE": 1.39}}, "along [001]": {"carried_in_r²SCAN_by": "Se in place of Cu, with one Cu vacancy", "activation_energy_eV": {"r²SCAN": 1.05, "PBEsol": 1.01, "RPBE": 0.86}}, "along [1-20]": {"carried_in_r²SCAN_by": "Se in place of Cu, with one Cu vacancy", "activation_energy_eV": {"r²SCAN": 1.12, "PBEsol": 1.02, "RPBE": 0.9}}, "segregation_energy_eV_negative_if_bound": {"r²SCAN": -0.95, "PBEsol": -0.85, "RPBE": -0.77}, "easiest_top_over_the_lowest_state_in_the_perfect_crystal_eV": {"r²SCAN": 0.1, "PBEsol": 0.16, "RPBE": 0.09}, "easiest_direction_less_the_perfect_crystal_eV": {"r²SCAN": -0.54, "PBEsol": -0.72, "RPBE": -0.52}, "agreement": "The methods agree on the sign. In r²SCAN, PBEsol and RPBE the activation energy is lower along the boundary. They span 0.20 eV, or 28% of the largest.", "with_the_segregation_energy_counted": {"about": "That difference plus the segregation energy is the change in the activation energy of the flux of Se, while it's dilute and in equilibrium with the perfect crystal. A strongly bound one soon fills its sites, and then gains less.", "easiest_direction_less_the_perfect_crystal_eV": {"r²SCAN": -1.49, "PBEsol": -1.58, "RPBE": -1.29}, "agreement": "The methods agree on the sign. In r²SCAN, PBEsol and RPBE that flux has a lower activation energy along the boundary. They span 0.29 eV, or 18% of the largest."}, "log10_rates": {"about": "The common logarithm of (kT/h) exp(−E/kT), per second, with that activation energy as E. The prefactor is assumed, and entropies and correlation are left out, so it may be off by a few powers of ten.", "at_100_C": {"easiest direction": {"r²SCAN": -1.3, "PBEsol": -0.8, "RPBE": 1.3, "spread": 2.6}, "perfect crystal": {"r²SCAN": -8.4, "PBEsol": -10.6, "RPBE": -5.9, "spread": 4.7}}, "at_400_C": {"easiest direction": {"r²SCAN": 5.3, "PBEsol": 5.6, "RPBE": 6.7, "spread": 1.4}, "perfect crystal": {"r²SCAN": 1.3, "PBEsol": 0.1, "RPBE": 2.7, "spread": 2.6}}}}, "structures": {"of": "Se in place of Cu, with one Cu vacancy, at the boundary, relaxed in r²SCAN", "cell_A": [[10.727, 0.0, 0.0], [3.5757, 7.9954, 0.0], [0.0, 0.0, 24.6857]], "boundary_at_z_A": 12.34, "symbols": "Cu Cu Cu Cu Cu Cu Cu Cu Cu Cu Cu Cu Cu Cu Cu Cu Cu Cu Cu Cu Cu Cu Cu Cu Cu Cu Cu Cu Cu Cu Cu Cu Cu Cu Cu Cu Cu Cu Cu Cu Cu Cu Cu Cu Cu Cu Cu Cu Cu Cu Cu Cu Cu Cu Cu Cu Cu Cu Cu Cu Cu Cu Cu Cu Cu Cu Cu Cu Cu Cu Cu Cu Cu Cu Cu Cu Cu Cu Cu Cu Cu Cu Cu Cu Cu Cu Cu Cu Cu Cu Cu Cu Cu Cu Cu Cu Cu Cu Cu Cu Cu Cu Cu Cu Cu Cu Cu Cu Cu Cu Cu Cu Cu Cu Cu Cu Cu Cu Cu Cu Cu Cu Cu Cu Cu Cu Cu Cu Cu Cu Cu Cu Cu Cu Cu Cu Cu Cu Cu Cu Cu Cu Cu Cu Cu Cu Cu Cu Cu Cu Cu Cu Cu Cu Cu Cu Cu Cu Cu Cu Cu Cu Cu Cu Cu Cu Cu Cu Cu Cu Cu Cu Cu Cu Cu Cu Cu Cu Se", "lowest_form_A": [[-0.89, 3.9, 0.0], [0.89, 2.36, 1.13], [2.68, 0.77, 1.67], [2.68, 0.77, 23.01], [0.89, 2.36, 23.55], [2.68, 3.9, 0.0], [4.47, 2.36, 1.13], [6.26, 0.77, 1.67], [6.26, 0.77, 23.01], [4.47, 2.36, 23.55], [0.89, 7.9, 0.0], [2.68, 6.36, 1.13], [4.47, 4.77, 1.67], [4.47, 4.77, 23.01], [2.68, 6.36, 23.55], [6.26, 3.9, 0.0], [8.04, 2.36, 1.13], [9.83, 0.77, 1.67], [9.83, 0.77, 23.01], [8.04, 2.36, 23.55], [4.47, 7.9, 0.0], [6.26, 6.36, 1.13], [8.04, 4.77, 1.67], [8.04, 4.77, 23.01], [6.26, 6.36, 23.55], [8.04, 7.9, 0.0], [9.83, 6.36, 1.13], [11.62, 4.77, 1.67], [11.62, 4.77, 23.01], [9.83, 6.36, 23.55], [-0.89, 3.21, 2.57], [0.89, 1.57, 3.4], [0.89, 3.98, 4.18], [-0.89, 2.39, 4.98], [0.89, 0.78, 5.78], [0.89, 3.18, 6.6], [2.66, 1.59, 7.4], [0.9, -0.02, 8.18], [0.89, 2.4, 9.03], [2.66, 0.78, 9.82], [-0.9, 3.21, 10.72], [2.8, -0.03, 12.38], [-0.86, 3.18, 13.98], [2.64, 0.78, 14.87], [0.89, 2.38, 15.64], [0.9, -0.01, 16.49], [2.66, 1.59, 17.29], [0.89, 3.19, 18.1], [0.89, 0.78, 18.9], [-0.89, 2.39, 19.7], [0.89, 3.98, 20.52], [0.89, 1.57, 21.28], [-0.89, 3.2, 22.12], [2.68, 3.21, 2.57], [4.47, 1.57, 3.41], [4.47, 3.99, 4.16], [2.68, 2.39, 4.98], [4.46, 0.79, 5.79], [4.46, 3.18, 6.57], [6.26, 1.59, 7.38], [4.44, 0.0, 8.19], [4.46, 2.41, 8.95], [6.25, 0.77, 9.76], [2.68, 3.22, 10.72], [4.51, 1.62, 11.22], [6.24, 0.05, 12.36], [4.47, 1.61, 13.48], [2.64, 3.18, 13.98], [6.25, 0.77, 14.92], [4.45, 2.4, 15.74], [4.46, -0.01, 16.51], [6.25, 1.59, 17.31], [4.46, 3.18, 18.12], [4.46, 0.79, 18.9], [2.67, 2.39, 19.71], [4.47, 3.98, 20.52], [4.47, 1.57, 21.28], [2.68, 3.2, 22.12], [0.89, 7.21, 2.56], [2.68, 5.57, 3.41], [2.68, 7.99, 4.16], [0.89, 6.39, 4.97], [2.68, 4.78, 5.79], [2.68, 7.19, 6.56], [4.47, 5.57, 7.37], [2.67, 3.99, 8.21], [2.69, 6.42, 8.94], [4.47, 4.77, 9.79], [0.87, 7.2, 10.65], [2.69, 5.64, 11.21], [4.48, 4.06, 12.35], [2.71, 5.62, 13.48], [0.88, 7.19, 14.04], [4.46, 4.75, 14.91], [2.69, 6.42, 15.74], [2.66, 3.98, 16.47], [4.46, 5.58, 17.31], [2.69, 7.19, 18.13], [2.67, 4.78, 18.89], [0.9, 6.39, 19.72], [2.68, 7.99, 20.53], [2.68, 5.56, 21.28], [0.89, 7.2, 22.12], [6.26, 3.21, 2.57], [8.05, 1.57, 3.41], [8.05, 3.99, 4.16], [6.26, 2.39, 4.97], [8.05, 0.79, 5.79], [8.05, 3.19, 6.57], [9.85, 1.58, 7.4], [8.06, -0.0, 8.2], [8.06, 2.4, 8.95], [9.85, 0.77, 9.83], [6.26, 3.22, 10.65], [8.0, 1.61, 11.22], [9.72, -0.02, 12.38], [8.04, 1.61, 13.49], [6.26, 3.2, 14.02], [9.87, 0.78, 14.86], [8.06, 2.4, 15.74], [8.05, -0.01, 16.5], [9.85, 1.58, 17.29], [8.05, 3.19, 18.11], [8.05, 0.79, 18.89], [6.26, 2.39, 19.71], [8.05, 3.98, 20.52], [8.05, 1.57, 21.28], [6.26, 3.2, 22.12], [4.47, 7.2, 2.56], [6.26, 5.57, 3.41], [6.26, 7.98, 4.16], [4.47, 6.38, 4.97], [6.26, 4.78, 5.79], [6.25, 7.18, 6.56], [8.04, 5.58, 7.38], [6.26, 3.99, 8.19], [6.25, 6.41, 8.95], [8.05, 4.76, 9.78], [4.49, 7.2, 10.69], [6.28, 5.61, 11.21], [8.04, 4.05, 12.36], [6.25, 5.61, 13.48], [4.48, 7.22, 14.02], [8.04, 4.75, 14.91], [6.25, 6.41, 15.75], [6.25, 3.98, 16.49], [8.05, 5.58, 17.3], [6.25, 7.18, 18.13], [6.26, 4.78, 18.9], [4.47, 6.38, 19.72], [6.26, 7.98, 20.53], [6.26, 5.56, 21.28], [4.47, 7.2, 22.12], [8.05, 7.2, 2.56], [9.83, 5.57, 3.41], [9.83, 7.99, 4.16], [8.05, 6.39, 4.97], [9.84, 4.79, 5.8], [9.83, 7.2, 6.57], [11.62, 5.6, 7.37], [9.84, 3.98, 8.2], [9.82, 6.41, 8.93], [11.61, 4.8, 9.77], [8.05, 7.21, 10.63], [9.8, 5.64, 11.21], [11.62, 4.28, 12.36], [9.8, 5.61, 13.48], [8.04, 7.2, 14.06], [11.62, 4.77, 14.9], [9.83, 6.41, 15.76], [9.85, 3.98, 16.48], [11.62, 5.59, 17.3], [9.83, 7.19, 18.13], [9.84, 4.78, 18.89], [8.04, 6.39, 19.71], [9.83, 7.99, 20.53], [9.84, 5.57, 21.28], [8.04, 7.2, 22.12], [0.9, 1.64, 11.66]], "top_of_the_easiest_route_A": [[-0.89, 3.9, 0.0], [0.89, 2.36, 1.13], [2.68, 0.77, 1.67], [2.68, 0.77, 23.01], [0.89, 2.36, 23.55], [2.68, 3.9, 0.0], [4.47, 2.36, 1.13], [6.26, 0.77, 1.67], [6.26, 0.77, 23.01], [4.47, 2.36, 23.55], [0.89, 7.9, 0.0], [2.68, 6.36, 1.13], [4.47, 4.77, 1.67], [4.47, 4.77, 23.01], [2.68, 6.36, 23.55], [6.26, 3.9, 0.0], [8.04, 2.36, 1.13], [9.83, 0.77, 1.67], [9.83, 0.77, 23.01], [8.04, 2.36, 23.55], [4.47, 7.9, 0.0], [6.26, 6.36, 1.13], [8.04, 4.77, 1.67], [8.04, 4.77, 23.01], [6.26, 6.36, 23.55], [8.04, 7.9, 0.0], [9.83, 6.36, 1.13], [11.62, 4.77, 1.67], [11.62, 4.77, 23.01], [9.83, 6.36, 23.55], [-0.9, 3.19, 2.56], [0.88, 1.53, 3.4], [0.89, 3.94, 4.15], [-0.9, 2.33, 4.97], [0.87, 0.72, 5.79], [0.88, 3.12, 6.54], [2.67, 1.52, 7.33], [0.85, -0.14, 8.17], [0.78, 2.34, 8.85], [-1.01, 3.09, 10.74], [1.14, 2.05, 11.19], [2.64, 0.18, 12.41], [0.9, 1.8, 13.46], [-0.94, 3.33, 14.08], [2.73, 0.93, 14.83], [0.92, 2.54, 15.73], [0.9, 0.11, 16.45], [2.7, 1.68, 17.27], [0.91, 3.27, 18.1], [0.9, 0.86, 18.88], [-0.89, 2.46, 19.7], [0.9, 4.03, 20.52], [0.9, 1.6, 21.27], [-0.89, 3.23, 22.12], [2.68, 3.18, 2.56], [4.47, 1.53, 3.4], [4.46, 3.93, 4.16], [2.68, 2.33, 4.96], [4.47, 0.71, 5.77], [4.47, 3.1, 6.58], [6.3, 1.46, 7.38], [4.48, -0.12, 8.13], [4.54, 2.27, 8.93], [6.21, 0.63, 9.81], [3.66, 2.43, 11.21], [6.22, 2.95, 10.9], [6.28, 0.04, 12.32], [4.63, 1.72, 13.24], [2.75, 3.34, 13.82], [6.27, 0.9, 14.87], [4.48, 2.52, 15.63], [4.48, 0.1, 16.48], [6.25, 1.69, 17.28], [4.47, 3.27, 18.08], [4.47, 0.86, 18.89], [2.69, 2.44, 19.7], [4.47, 4.03, 20.51], [4.47, 1.6, 21.27], [2.68, 3.22, 22.12], [0.9, 7.18, 2.57], [2.68, 5.53, 3.4], [2.68, 7.93, 4.17], [0.91, 6.31, 4.99], [2.68, 4.7, 5.8], [2.67, 7.08, 6.63], [4.45, 5.48, 7.4], [2.68, 3.9, 8.26], [2.71, 6.24, 9.14], [4.58, 4.59, 9.78], [1.26, 6.8, 11.18], [2.62, 4.61, 11.09], [4.63, 4.29, 12.43], [2.65, 5.82, 13.2], [0.92, 7.36, 13.97], [4.44, 4.94, 14.86], [2.67, 6.52, 15.65], [2.7, 4.08, 16.44], [4.46, 5.7, 17.28], [2.69, 7.28, 18.08], [2.69, 4.86, 18.88], [0.91, 6.45, 19.69], [2.68, 8.04, 20.51], [2.69, 5.6, 21.27], [0.9, 7.22, 22.12], [6.26, 3.19, 2.56], [8.04, 1.53, 3.4], [8.04, 3.94, 4.16], [6.26, 2.32, 4.97], [8.05, 0.69, 5.8], [8.03, 3.09, 6.55], [9.78, 1.47, 7.39], [8.09, -0.14, 8.33], [8.03, 2.29, 8.98], [9.97, 0.63, 9.9], [8.04, 1.3, 11.15], [9.92, 0.42, 12.42], [7.99, 1.8, 13.39], [6.27, 3.38, 14.05], [9.81, 0.93, 14.9], [8.03, 2.53, 15.73], [8.05, 0.1, 16.48], [9.84, 1.7, 17.3], [8.04, 3.28, 18.1], [8.05, 0.87, 18.88], [6.26, 2.45, 19.7], [8.05, 4.04, 20.52], [8.05, 1.61, 21.27], [6.26, 3.23, 22.12], [4.46, 7.18, 2.57], [6.25, 5.54, 3.41], [6.24, 7.94, 4.15], [4.44, 6.32, 4.98], [6.24, 4.7, 5.77], [6.24, 7.1, 6.53], [8.02, 5.49, 7.34], [6.28, 3.86, 8.18], [6.26, 6.27, 8.91], [8.03, 4.66, 9.77], [4.11, 6.68, 11.3], [6.32, 5.51, 11.18], [8.06, 4.16, 12.38], [6.29, 5.83, 13.44], [4.44, 7.35, 13.99], [8.04, 4.92, 14.92], [6.26, 6.55, 15.73], [6.23, 4.11, 16.48], [8.05, 5.69, 17.3], [6.26, 7.28, 18.11], [6.25, 4.86, 18.88], [4.47, 6.45, 19.7], [6.26, 8.03, 20.52], [6.26, 5.6, 21.27], [4.47, 7.23, 22.12], [8.04, 7.18, 2.57], [9.84, 5.54, 3.4], [9.84, 7.93, 4.16], [8.05, 6.33, 4.96], [9.83, 4.72, 5.77], [9.86, 7.1, 6.57], [11.63, 5.49, 7.42], [9.76, 3.89, 8.15], [9.78, 6.33, 8.92], [11.45, 4.64, 9.75], [8.03, 7.2, 10.78], [9.77, 5.63, 11.19], [11.4, 4.18, 12.4], [9.82, 5.76, 13.47], [8.07, 7.37, 14.01], [11.68, 4.89, 14.84], [9.86, 6.52, 15.74], [9.85, 4.1, 16.49], [11.65, 5.68, 17.27], [9.84, 7.27, 18.11], [9.85, 4.86, 18.88], [8.05, 6.45, 19.71], [9.84, 8.03, 20.52], [9.84, 5.6, 21.27], [8.05, 7.22, 22.12], [2.65, 0.66, 9.83]]}, "notes_on_the_results": {"doubts": ["For Se in place of Cu, with one Cu vacancy, at the boundary: its highest hop along [001] moves 7 atoms at once, by 8.4 Å in all, in a cell only 8.8 Å wide, so its barrier may depend on that width.", "For Se in place of Cu, with one Cu vacancy, at the boundary: its highest hop along [1-20] moves 6 atoms at once, by 7.7 Å in all, in a cell only 8.8 Å wide, so its barrier may depend on that width."]}, "run_times": ["search for forms and paths on the learned potential PET-MAD, 21 runs (107 to 181 atoms): 2 to 1,559 s each on 8 vCPUs (AMD EPYC, Intel Xeon).", "search for forms and paths on the learned potential PET-MAD, 3 runs (179 to 181 atoms): 64 to 6,523 s each on 16 vCPUs (AMD EPYC, Intel Xeon).", "force constants on the learned potential PET-MAD, from which DFT's optimiser starts, 22 runs (179 to 181 atoms): 53 to 284 s each on 8 vCPUs (AMD EPYC, Intel Xeon).", "r²SCAN relaxations of forms, paths and saddles in the DFT code, 27 runs (179 to 181 atoms): 13 to 90 s each on one H100.", "r²SCAN single point, with a search for lower electronic states, in the DFT code, 23 runs (107 to 181 atoms): 37 to 72 s each on one H100.", "PBEsol stresses of the perfect crystal, for its lattice, in the DFT code (1 atoms): 4 s on 16 vCPUs (AMD EPYC).", "PBEsol single point, with a search for lower electronic states, in the DFT code, 11 runs (179 to 181 atoms): 30 to 42 s each on one H100.", "RPBE stresses of the perfect crystal, for its lattice, in the DFT code (1 atoms): 5 s on 16 vCPUs (AMD EPYC).", "RPBE single point, with a search for lower electronic states, in the DFT code, 11 runs (179 to 181 atoms): 31 to 36 s each on one H100.", "r²SCAN single point, with a search for lower electronic states, in the DFT code, 2 runs (108 to 180 atoms): 371 to 819 s each on 16 vCPUs (AMD EPYC).", "PBEsol single point, with a search for lower electronic states, in the DFT code (180 atoms): 609 s on 16 vCPUs (AMD EPYC).", "RPBE single point, with a search for lower electronic states, in the DFT code (180 atoms): 500 s on 16 vCPUs (AMD EPYC).", "r²SCAN relaxations of forms, paths and saddles in the DFT code, 4 runs (107 to 108 atoms): 208 to 390 s each on 8 vCPUs (AMD EPYC 9755).", "PBEsol single point, with a search for lower electronic states, in the DFT code, 4 runs (107 to 108 atoms): 311 to 662 s each on 8 vCPUs (AMD EPYC, AMD EPYC 9755).", "RPBE single point, with a search for lower electronic states, in the DFT code, 4 runs (107 to 108 atoms): 339 to 1,327 s each on 8 vCPUs (AMD EPYC, AMD EPYC 9755)."]}